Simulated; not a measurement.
{"formula": "VFe2", "space_group": "I4/mmm", "property": "relaxed structure and formation energy", "method": {"name": "r²SCAN", "program": "dft", "known_error": "On magnetic metals in our tests, it missed measured formation enthalpies by 0.08 eV per atom and volumes by 2% on average. Its competing phases and elements may have used one too. Put on one zero, their energies agreed within 0.13 meV per atom in nine of ten, but about one magnetic run in fifty ended in another state."}, "notes": ["A learned potential took the relaxation's first steps, and DFT finished it. No distortion of lower symmetry was looked for, except any that an order of spins or orbitals brings, so the crystal may be unstable against one.", "The hull is built from a list of measured and predicted phases of these elements, in the same method. Most of those were relaxed by a learned potential and then loosely by DFT, which in a few left the potential's cell as it was.", "In our tests the cohesive energies of 22 transition metals missed by 0.4 eV per atom on average, and a compound carries its elements' errors in proportion.", "The states at the Fermi level are averaged over about 0.1 eV.", "The formation energy is relative to bcc V and ferromagnetic bcc Fe.", "r²SCAN puts the magnetic metals Cr, Fe and Co too low in energy beside many of their compounds, so one that has been made can seem unstable, most of all where that element is among its competing phases. In our tests, the formation energies of CoSb, Co₂P, Zr₂Co, HfCo₂, FeGe, FeSi and Cr₃Si lay about 0.1 to 0.2 eV per atom above measured ones, but those of Pt's alloys with Cr or Fe (CrPt₃, FePt, FePt₃ and Fe₃Pt) lay about as far below.", "r²SCAN can give a metal moments that are too large, or that the real one lacks, and can choose the wrong order."], "values": {"formation_energy_eV_per_atom": -0.127, "energy_above_hull_meV_per_atom": 0, "cohesive_energy_eV_per_atom": 4.79, "band_gap_eV": 0.0, "states_at_fermi_level_per_eV_per_atom": 0.41, "unenhanced_sommerfeld_coefficient_mJ_per_K2_per_mol_of_atoms": 0.97, "density_g_per_cm3": 7.33, "volume_Å3_per_atom": 12.28, "magnetic_order": "ferrimagnetic", "kind_of_order_is_decided_in_this_method": true, "net_moment_μB_per_formula_unit": 3.39, "dimensions_of_bonding": 3, "is_polar": false, "nearest_neighbours_Å": {"V–Fe": 2.52}, "neighbours": {"V": "10 Fe (8 at 2.52 and 2 at 2.84 Å) and 4 V at 2.94 Å", "Fe": "5 V (4 at 2.52 and 1 at 2.84 Å) and 9 Fe (4 at 2.52, 1 at 2.84 and 4 at 2.94 Å)"}, "lowest_mixture_of_other_formulas": [{"formula": "VFe3", "space_group": "Immm", "share_of_atoms": 0.833, "formation_energy_eV_per_atom": -0.115, "structure_is_from": "our own calculations"}, {"formula": "V3Fe", "space_group": "P4/mmm", "share_of_atoms": 0.167, "formation_energy_eV_per_atom": -0.085, "structure_is_by_analogy": true}], "energy_above_that_mixture_meV_per_atom": -17}, "structure": {"cell": {"a": 2.941, "c": 8.515}, "sites": [["V", "2a", 0, 0, 0], ["Fe", "4e", 0, 0, 0.3334]], "relaxed_in": "r²SCAN", "before_relaxation": {"source": "a calculated one from the Alexandria database", "space_group": "I4/mmm", "cell": {"a": 2.924, "c": 8.409}, "sites": [["V", "2a", 0, 0, 0], ["Fe", "4e", 0, 0, 0.3343]]}}, "notes_on_the_results": {"notes": ["Learned potentials relaxed some other structures of this formula and put them higher, and DFT didn't calculate them. The nearest are in space groups Fd-3m and P6_3/mmc, and are estimated to lie about 115 and 125 meV per atom higher.", "The relaxed crystal is itself among the listed phases, one built by analogy with a form of VNi₂."]}, "run_times": {"relaxation_and_ground_state": ["The learned potential PET-OMat, first guess at the structure, which DFT may not use (3 atoms): 11 s on 4 vCPUs (AMD EPYC).", "r²SCAN single point, 3 runs (spin-polarised): from 6 s (3 atoms, 243 k-points) to 1.9 min (3 atoms, 1,200 k-points, light settings) on 4 vCPUs (AMD EPYC), summing to 2.2 min.", "r²SCAN relaxation (3 atoms, 972 k-points, spin-polarised, 6 steps): 14 s on 4 vCPUs (AMD EPYC).", "r²SCAN relaxation, 2 runs (spin-polarised): 10 s (6 atoms, 640 k-points, 8 steps) and 18 s (3 atoms, 6,561 k-points, 7 steps) on 16 vCPUs (AMD EPYC).", "r²SCAN single point, 12 runs: from 4 s (3 atoms, 1,176 k-points, spin-polarised, light settings) to 25 s (6 atoms, 1,152 k-points, spin-polarised) on 4 vCPUs (AMD EPYC), summing to 2.3 min.", "r²SCAN single point with band energies (3 atoms, 6,561 k-points, bands at 545 k-points, spin-polarised): 11 s on 16 vCPUs (AMD EPYC).", "Together these used 30 vCPU-minutes."]}}